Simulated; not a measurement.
{"formula": "Au2RuCl6", "space_group": "C2/c", "property": "Mössbauer parameters", "of": {"nucleus": "197Au"}, "method": {"name": "r²SCAN+rVV10", "program": "dft", "known_error": "Those of linear gold(I) were 11 to 38% too small, and those of square-planar gold(III) up to 1.9 mm/s off, most of all where the measured one is near zero. These runs use the DFT code's usual PAW data, as the ground state did."}, "notes": ["The hyperfine field rests on the calculated magnetic order, leaves out its orbital and dipolar parts, which can be as large, and isn't given as a value. It has hardly been tested at this nucleus, and may be several times off.", "Spin–orbit coupling is left out, which can move the gradients at and beside Au. In our tests it moved some heavy elements' by next to nothing, and Bi's in Bi₂Se₃ by over half.", "The gradients are those of the magnetic state, whose order, uneven filling of the orbitals or slight distortion can give a site a gradient or an asymmetry that the structure's symmetry forbids.", "The remaining notes are on the crystal's structure and ground state.", "Without a U, r²SCAN+rVV10 can turn an insulating oxide or halide with moments into a metal.", "The magnetic orders were compared without spin–orbit coupling, which is strong on Ru, and can change which is lowest.", "r²SCAN+rVV10 can give a metal moments that are too large, or that the real one lacks, and can choose the wrong order."], "caution": "The crystal's structure or ground state is in some doubt; see the notes after the results.", "values": {"sites": {"Au": {"isomer_shift_mm_per_s": null, "quadrupole_splitting_mm_per_s": -3.12, "Vzz_1e21_V_per_m2": -29.1, "asymmetry": 0.25, "Vzz_axis": "towards a neighbouring Cl", "contact_hyperfine_field_T": null}}}, "structure": {"cell": {"a": 12.109, "b": 12.144, "c": 5.893, "beta": 89.89}, "sites": [["Au", "8f", 0.1232, 0.0018, 0.3234], ["Ru", "4e", 0, 0.4228, 0.25], ["Cl", "8f", 0.107, 0.4305, 0.5847], ["Cl", "8f", 0.1176, 0.2996, 0.0971], ["Cl", "8f", 0.1274, 0.1469, 0.5779]], "relaxed_in": "r²SCAN+rVV10", "starting_structure": "a calculated one from the Alexandria database"}, "ground_state": {"method": "r²SCAN+rVV10", "program": "dft", "energy_above_hull_meV_per_atom": 45, "magnetic_order": "ferromagnetic", "kind_of_order_is_decided_in_this_method": false}, "notes_on_the_results": {"notes": ["The parameters are for atoms at rest. Velocities are for the γ ray of 77.3 keV. The splitting has the sign of eQVzz, for the ground level's tabulated quadrupole moment Q of +547 mb (Stone, IAEA, INDC(NDS)-0833, 2021).", "At Au the isomer shift comes out as −0.57 mm/s.", "At Au the calculation gives a contact hyperfine field of +11.1 T, counted as positive along the crystal's net spin moment.", "By Löwdin's projections in the DFT code, Au's d orbitals hold 9.67 electrons, and dxy + dx²−y² − (dxz + dyz)/2 − dz² is +0.26, with z along the axis of Vzz. These counts move charge from anions to cations, so they compare only between sites with like neighbours, and to about 0.03 electron. A positive imbalance makes Vzz more positive, but uneven p orbitals, which aren't counted, often outweigh it.", "The isomer shift is against a source in Pt, from the density at the nucleus by a straight line that is fitted to the measured shifts of 12 sites. It misses those by nearly a fifth of their range, so the shift isn't given as a value.", "The remaining notes are on the crystal's structure and ground state.", "The magnetic order is undecided, since the lowest states are too close to rank with confidence."]}, "run_times": {"this_property": ["r²SCAN+rVV10 single point with electric field gradients (18 atoms, 448 k-points, spin-polarised): 3.4 min on 16 vCPUs (Intel Xeon).", "r²SCAN+rVV10 single point with electric field gradients on a coarser k-mesh as a check (18 atoms, 192 k-points, spin-polarised): 68 s on 16 vCPUs (Intel Xeon).", "r²SCAN+rVV10 single point (18 atoms, 192 k-points, spin-polarised): 89 s on 16 vCPUs (Intel Xeon).", "Together these used 97 vCPU-minutes."]}}